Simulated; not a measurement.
{"formula": "YCmZr2O7", "space_group": "Imma", "property": "refractive index and optical absorption", "method": {"name": "r²SCAN by independent particles, moved to HSE06's gap, without excitons, local fields, phonons or spin–orbit coupling", "program": "dft", "known_error": "We have no test on magnets, and in our tests on 54 other crystals with direct gaps over 1.2 eV, it missed the refractive index measured below the gap by 3% on average."}, "notes": ["In a magnet one shift for all transitions is crude, and those within an ion's own shell, which colour many such crystals, are missing. If p, d or f levels of Cm form a band edge, spin–orbit coupling mixes them, which can brighten a weak or forbidden transition, though not one that parity forbids. r²SCAN misplaces the f levels of Cm, so the transitions from or to them are unreliable.", "Spin–orbit coupling, which is left out, narrows the band gap by an estimated 0.33 eV, and may move the onsets by as much.", "The onsets share the error of HSE06's gap. We have no test on such magnets, and in our tests on four magnetic dioxides of actinides HSE06 missed the measured gap by 0.3 eV on average.", "The remaining notes are on the crystal's structure and ground state.", "Nearly all the compounds of Cm from which the hull is built are copies of like elements' compounds, so a missing competing phase is likelier than usual.", "The gap in r²SCAN is typically 20 to 30% too narrow, by our tests.", "With spin–orbit coupling a gap in r²SCAN is usually too narrow, so it needn't be nearer the real one than the gap without.", "r²SCAN can choose the wrong magnetic order, or give one to a crystal that really has none."], "values": {"refractive_index_at_long_wavelengths": 2.03, "electronic_permittivity": 4.13, "refractive_index_at_589_nm": 2.07, "birefringence_at_long_wavelengths": 0.004, "birefringence_at_589_nm": 0.004, "abbe_number": 41, "onset_of_direct_absorption_at_1_per_μm_eV": 4.77, "onset_above_band_gap_eV": 0.69, "onset_of_direct_absorption_at_10_per_μm_eV": 6.1, "direct_absorption_at_589_nm_per_μm": 0, "efficiency_of_an_ideal_solar_cell_0.5_μm_thick_by_direct_absorption_percent": 0.0}, "structure": {"cell": {"a": 7.486, "b": 7.481, "c": 10.592}, "sites": [["Y", "4c", 0.25, 0.25, 0.25], ["Cm", "4a", 0, 0, 0], ["Zr", "4b", 0, 0, 0.5], ["Zr", "4d", 0.25, 0.25, 0.75], ["O", "4e", 0, 0.25, 0.1327], ["O", "4e", 0, 0.25, 0.4132], ["O", "4e", 0, 0.25, 0.8374], ["O", "16j", 0.2114, 0.0362, 0.6262]], "relaxed_in": "r²SCAN", "starting_structure": "a guess, made by putting other elements into another crystal's structure, with its cell estimated from like compounds, by learned potentials and a fit to DFT's volumes"}, "ground_state": {"method": "r²SCAN", "program": "dft", "energy_above_hull_meV_per_atom": 29, "magnetic_order": "antiferromagnetic"}, "notes_on_the_results": {"notes": ["Every transition is moved up by 1.38 eV, which makes the least direct gap 4.34 eV, as in HSE06. The band gap in HSE06 is 4.08 eV, and without phonons nothing is absorbed between the two.", "The transition across r²SCAN's least direct gap, at Γ, is weak: its Kane energy 2|p|²/m is 0.10 eV, as a mean over polarisations (0.00 along a, 0.21 along b and 0.09 along c). The first transition at that point whose mean Kane energy is 1 eV or more lies 1.94 eV higher.", "Direct absorption that is under 1 per μm, but can still matter in a thick piece, begins at the least direct gap of 4.34 eV.", "The polarisations' onsets lie close together: their spread, from where one reaches 1 per μm to where all do, is 0.02 eV.", "Up to 11 eV, the mean ε₂, smoothed by 0.1 eV, has peaks of 5.4 at 7.4 eV and 6.4 at 9.4 eV."]}, "run_times": {"this_property": ["HSE06 single point with band energies (22 atoms, 3×3×3 k-mesh, bands at 5 k-points, spin-polarised): 5.3 min on 16 vCPUs (Intel Xeon).", "r²SCAN single point with independent-particle optics, 2 runs (22 atoms, 5×5×5 k-mesh, spin-polarised): 63 s (1 k-point for the optics, 89 empty bands) and 18 min (119 empty bands, k·p interpolation between the k-points) on 16 vCPUs (Intel Xeon).", "Together these used 6.6 vCPU-hours."]}}